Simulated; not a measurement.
{"formula": "Cu9Ti2O6(B2O5)2(BO3)2", "space_group": "P-1", "property": "magnetic ground state among collinear orders", "method": {"name": "r²SCAN", "program": "dft", "known_error": "On insulators without a U in our tests, it told rightly whether a magnet has a net moment or is an antiferromagnet in 124 of 135, missed measured ordered moments by 0.4 μB on average, and gave an order to 9 of 22 that really have none. Its competing phases and elements may have used any of our builds. Put on one zero, their energies agreed within 0.13 meV per atom in nine of ten, but about one magnetic run in fifty ended in another state."}, "notes": ["The moments are spins alone, and a site's is that within a sphere whose radius is about 0.4 of its atom's shortest bond.", "A label such as Cu1 counts that element's sites, in the structure's order."], "caution": "Some of these results are doubtful; see the notes after them.", "structure": {"cell": {"a": 7.304, "b": 10.648, "c": 11.489, "alpha": 103.82, "beta": 97.05, "gamma": 91.32}, "sites": [["Cu", "2i", 0.0514, 0.2891, 0.309], ["Cu", "2i", 0.0787, 0.2634, 0.8704], ["Cu", "2i", 0.133, 0.9965, 0.3884], ["Cu", "2i", 0.1894, 0.8563, 0.9806], ["Cu", "2i", 0.2395, 0.5031, 0.5136], ["Cu", "2i", 0.33, 0.1314, 0.0084], ["Cu", "2i", 0.3841, 0.0005, 0.6117], ["Cu", "2i", 0.3737, 0.7337, 0.2068], ["Cu", "2i", 0.4307, 0.7172, 0.7111], ["Ti", "2i", 0.1184, 0.5868, 0.9296], ["Ti", "2i", 0.3861, 0.3982, 0.0475], ["B", "2i", 0.0385, 0.5739, 0.3132], ["B", "2i", 0.061, 0.9938, 0.7916], ["B", "2i", 0.1865, 0.76, 0.48], ["B", "2i", 0.3256, 0.2443, 0.5349], ["B", "2i", 0.4262, 0.0053, 0.2074], ["B", "2i", 0.4898, 0.4354, 0.6984], ["O", "2i", 0.0509, 0.1076, 0.2825], ["O", "2i", 0.0463, 0.1028, 0.7464], ["O", "2i", 0.0731, 0.4755, 0.3687], ["O", "2i", 0.0701, 0.4433, 0.7934], ["O", "2i", 0.0958, 0.7125, 0.8442], ["O", "2i", 0.108, 0.6985, 0.3647], ["O", "2i", 0.1196, 0.4171, 0.0175], ["O", "2i", 0.1663, 0.9925, 0.8969], ["O", "2i", 0.1729, 0.7363, 0.0826], ["O", "2i", 0.1949, 0.8916, 0.5041], ["O", "2i", 0.2316, 0.3167, 0.4678], ["O", "2i", 0.2489, 0.6907, 0.5612], ["O", "2i", 0.3142, 0.1131, 0.5065], ["O", "2i", 0.3433, 0.9957, 0.094], ["O", "2i", 0.3456, 0.2552, 0.9104], ["O", "2i", 0.3676, 0.5518, 0.958], ["O", "2i", 0.3847, 0.5496, 0.2011], ["O", "2i", 0.4096, 0.9115, 0.2716], ["O", "2i", 0.4211, 0.278, 0.1407], ["O", "2i", 0.4141, 0.5313, 0.6549], ["O", "2i", 0.4526, 0.8963, 0.7247], ["O", "2i", 0.447, 0.3045, 0.6402]], "relaxed_in": "r²SCAN", "starting_structure": "a measured one from the Crystallography Open Database"}, "values": {"magnetic_order": "antiferromagnetic", "kind_of_order_is_decided_in_this_method": true, "net_moment_μB_per_formula_unit": 0.0, "site_moments_μB": {"Cu1": [0.65, -0.65], "Cu2": [0.62, -0.62], "Cu3": [0.64, -0.64], "Cu4": [0.63, -0.63], "Cu5": [0.67, -0.67], "Cu6": [0.63, -0.63], "Cu7": [0.63, -0.63], "Cu8": [0.65, -0.65], "Cu9": [0.65, -0.65], "O7": [0.08, -0.08], "O9": [0.12, -0.12], "O15": [0.18, -0.18], "O17": [0.04, -0.04], "O19": [0.03, -0.03]}, "list_of_orders": [{"order": "the ground state's order (spins opposed in none of the Cu2–Cu6 pairs at 2.92 Å, all of the Cu3–Cu7 pairs at 2.93 Å, all of the Cu4–Cu6 pairs at 3.00 Å, all of the Cu1–Cu5 pairs at 3.00 Å, all of the Cu7–Cu9 pairs at 3.47 Å and all of the Cu2–Cu3 pairs at 3.67 Å)", "energy_meV_per_magnetic_atom": -41}, {"order": "spins opposed in none of the Cu2–Cu6 pairs at 2.92 Å, all of the Cu3–Cu7 pairs at 2.93 Å, none of the Cu4–Cu6 pairs at 3.00 Å, all of the Cu1–Cu5 pairs at 3.00 Å, all of the Cu7–Cu9 pairs at 3.47 Å and all of the Cu2–Cu3 pairs at 3.67 Å", "energy_meV_per_magnetic_atom": -37}, {"order": "spins opposed in all of the Cu2–Cu6 pairs at 2.92 Å, all of the Cu3–Cu7 pairs at 2.93 Å, none of the Cu4–Cu6 pairs at 3.00 Å, all of the Cu1–Cu5 pairs at 3.00 Å, all of the Cu7–Cu9 pairs at 3.47 Å and all of the Cu2–Cu3 pairs at 3.67 Å", "energy_meV_per_magnetic_atom": -35}, {"order": "parallel spins", "energy_meV_per_magnetic_atom": 0}]}, "ground_state": {"method": "r²SCAN", "program": "dft", "energy_above_hull_meV_per_atom": 44}, "notes_on_the_results": {"notes": ["By their coarse meshes of k-points, the list's energies can be several meV off.", "Spins are parallel out to 2.89 Å, and opposed in all of the Cu3–Cu7 pairs at 2.95 Å and in all of the Cu5–Cu9 pairs at 2.98 Å. The pairs that O bridges at over 140° are Cu–O–Cu at 3.69 Å (142°), all opposed.", "This is the lowest state found from 56 collinear starts. The list's distances and energies, per Cu, are from rougher runs with fewer k-points, on the structure relaxed from parallel spins. With the two compared states relaxed and with the full k-points, this state lies 46 meV per Cu below parallel spins. The list leaves out further states, from −33 up.", "Without a U, the gap in r²SCAN of a compound with moments on an open d shell can be several times too narrow."]}}